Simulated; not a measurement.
{"formula": "Sr2Zn2Si", "space_group": "C2/m", "property": "orbital make-up of the electronic states", "method": {"name": "r²SCAN, with Löwdin's projections of the states", "program": "our DFT code", "known_error": "In our tests on 61 crystals, our DFT code and VASP agreed within 0.05 eV on a centre and 1 point on a share nine times in ten, but another choice of orbitals often changes a share by 10 to 60% of itself, and typically moves a centre by 0.1 eV, or by 0.3 for an early metal's d and 0.7 for a metal's p."}, "notes": ["Our DFT code projects the states on free atoms' orbitals, made orthogonal by Löwdin's method, and our own script averages over energy, so counts and shares are approximate.", "A shell's centre is the mean energy of the middle 80% of its filled states, over all its element's atoms, and its marks are the means around their 10% and 90% points. Its count includes its share of the bonds, so a formally empty shell has one too.", "In our tests against measurement (in arXiv:1505.05245 and arXiv:2007.11150), r²SCAN put the d states of Zn and Cd 1.6 to 3.2 eV too high.", "Energies are from the Fermi level, and states are counted down to −17 eV. A shell may have gaps between its marks, so its centre is a mean and needn't be a level. Weight in a distant band can pull a mark far out, and the centre too.", "Densities of states are of both spins, and are converged to about 5%, except beside narrow peaks and in dips. Those at the Fermi level are averaged over about 0.1 eV, so beside a steep edge they take in its tail.", "The rest of the states lies in shells that aren't named, such as most elements' outer s, or in no orbital, as between the atoms. Most metals' empty p shells aren't projected on, so their neighbours' counts and shares take in part of that weight.", "The empty d shell of Sr is projected on for the shares, and not for the counts.", "The d shell of Sr is wide enough to take in part of the neighbours' states, so its weight at the Fermi level can be too high."], "values": {"filled_shells": {"Zn 3d": {"electrons_per_atom": 10.0, "centre_eV": -7.36, "lower_mark_eV": -7.7, "upper_mark_eV": -7.1}, "Si 3p": {"electrons_per_atom": 4.3, "centre_eV": -2.01, "lower_mark_eV": -4.9, "upper_mark_eV": -0.7}}, "states_at_the_fermi_level_per_eV_per_atom": 0.41, "mean_states_per_eV_per_atom_in_ranges_from_the_fermi_level": {"−1.5 to 0 eV": 0.52, "−0.3 to 0 eV": 0.44, "0 to 0.3 eV": 0.59, "0 to 1.5 eV": 0.53}, "shares_at_the_fermi_level_percent": {"Sr 4d": 57, "Si 3p": 9, "the rest": 34}, "states_at_the_fermi_level_per_eV_per_atom_of_its_element": {"Sr 4d": 0.59, "Zn 3d": 0.005, "Si 3p": 0.19}}, "structure": {"cell": {"a": 11.723, "b": 4.306, "c": 11.643, "beta": 114.97}, "sites": [["Sr", "4i", 0.101, 0, 0.3935], ["Sr", "4i", 0.2989, 0, 0.8647], ["Zn", "4i", 0.035, 0, 0.9092], ["Zn", "4i", 0.3936, 0, 0.3817], ["Si", "4i", 0.4312, 0, 0.1815]], "relaxed_in": "r²SCAN", "starting_structure": "a calculated one from the Alexandria database"}, "ground_state": {"method": "r²SCAN", "program": "our DFT code", "energy_above_hull_meV_per_atom": 38, "magnetic_order": "none"}, "notes_on_the_results": {"notes": ["Within 1.5 eV of the Fermi level the density of states, per eV and atom and averaged over about 0.1 eV, is highest (0.76) at −1.05 eV. It stays above half of that from −2.18 to −0.68 eV, which reaches beyond those 1.5 eV. Within 1.5 eV of the Fermi level it is lowest (0.35) at +0.75 eV."]}, "run_times": {"this_property": ["Our DFT code, r²SCAN single point with density of states, 2 runs (10 atoms, 9×9×9 k-mesh, 17×17×17 k-mesh for the density of states): 1.8 to 2.2 min each on 16 vCPUs (AMD EPYC).", "Of these, the runs added for the analysis of the shells (methods run: r²SCAN) used 29 vCPU-minutes.", "Of these, the runs added for the analysis of the Fermi level (methods run: r²SCAN) used 36 vCPU-minutes.", "A calculation may also rest on runs that weren't added for it."]}}